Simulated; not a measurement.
{"film": "amorphous In–Zn oxide (In:Zn = 5:1)", "defect": "an oxygen vacancy", "method": "Plane-wave PAW DFT in VASP 6.6.1, with the potentials In_d, Ga_d_GW, Zn, O and H, at 450 eV, in a periodic amorphous cell of about 72 metal atoms, made self-consistent at the one k-point (¼, ¼, ¼). Each run begins with a rough one in PBEsol, which in a charged cell gives a BRMIX warning, as it starts from neutral atoms. Every run is a single point at a structure that r²SCAN relaxed in our DFT code, in a cell that a learned potential had quenched. A defect's structure is a minimum from a search about one site. It needn't be the lowest there, nor its charge the stable one. The cell has one defect for about 100 O, and a uniform background cancels any charge. Its O are matched to the perfect film's by the least movement, which also names any vacant site, and a distance from the defect is from the nearest of that site and its H. r²SCAN and LAK are meta-GGAs, and HSE06 is a screened hybrid. A quadrupole coupling, as NMR sees it, is C_Q = eQV_zz/h, where V_zz is the largest principal value in size of the electric field gradient at the nucleus, with the atoms at rest and no spin. η is that tensor's asymmetry, from 0 to 1, and near 1 the sign of C_Q means little. Q is 2.85783 for ²H, −25.58 for ¹⁷O, 772 for ¹¹⁵In, 107 for ⁷¹Ga and 122 for ⁶⁷Zn, in mb (Pyykkö, Mol. Phys. 116, 1328, 2018), the last good to 8%. The cores are frozen, so their polarisation is left out. The atoms described are any H, any hydroxyl's O, the nearest metal to any H on metal and, where electrons are trapped, the nearby metal or pair of metals whose spheres gain most s electrons in r²SCAN. Beside an H, those must also match the metals that hold the electrons in our DFT code. If that leaves no O or no metal, the most changed one is added, which is that within 4 Å whose 1s level the defect moves most, up or down. In, Ga and Zn count as bonded to O within 2.65, 2.35 and 2.5 Å, and to H within 2.45, 2.2 and 2.25, and H to O within 1.3.", "film's_making": "The film is modelled by 7 cubic, periodic and stoichiometric cells of 174 atoms, with no surface and no hydrogen of their own. A learned potential cooled each from a melt, at 30 K/ps from 1,900 to 700 K, at no pressure. Most compositions were cooled more slowly, but those like this one then tend to crystallise. 1 more of this film's cells was dropped for beginning to crystallise. r²SCAN relaxed the cells to zero pressure, though a cube keeps a shear stress of about 1 GPa, and aged them: it put a vacancy (neutral, and +2) or a proton at each O, or a hydride beside each metal atom, relaxed, undid that and relaxed again, and kept any form that was over 0.04 eV lower with no O–O or metal–metal bond. A wider search can still find lower ones. A sputtered or ALD film isn't made so, and its structure may differ.", "known_errors": "Against PySCF's r²SCAN with all electrons in 11 small molecules, the gradients at In, Ga and Zn were on average 10 to 12% too small with the usual potentials, and 2 to 4% with semicore ones, which free the next s and p shells. With either they were about 4% too small at O, and 3% too large at H. In four cells of amorphous InGaZnO₄, semicore potentials raised In's by 10%, Ga's by 9% and Zn's by 4%. No value here is corrected for that. In five defects' cells with the usual potentials, a cutoff of 600 eV or four k-points moved an element's in r²SCAN by under 1% on average. No larger cell was tried, and no second code has repeated a film.", "lab_check": "Against seven measured couplings of Zn, Ga and O in crystalline oxides and hydroxides, r²SCAN's median miss was 20%, which misses our bar of 15%, LAK's 20% and HSE06's 18%. r²SCAN's were 20 to 26% too small at three Ga, 43% at the one Zn, and up to 17% too large at three O. With semicore potentials, which we tried afterwards, its median miss was 18%. We found none at In or H, or in a film.", "series": "Quadrupole couplings: oxygen vacancies in amorphous In–Zn oxide (In:Zn = 5:1)", "cell": {"name": "cell 2, site 88", "atoms_with_no_defect": "In60 Zn12 O102", "side_Å": 13.31, "film's_density_g/cm³": 6.63}, "charge": "+2", "metals_about_the_vacant_site_in_the_perfect_film": "InZn2", "atoms_within_4_Å_of_the_defect_or_described_below,_by_their_numbers_in_this_cell,_xyz_in_Å": "the vacant site: 0.00 0.00 0.00; In 48: 1.93 -1.02 1.03; Zn 64: -0.88 2.27 -0.09; Zn 66: -1.61 -0.25 -2.13; O 76: -1.45 -1.95 -1.21; O 82: 2.87 -0.73 -0.71; O 75: -2.33 1.70 0.96; O 129: 0.71 -1.87 2.31; O 95: 0.24 -0.32 -3.09; O 133: -2.05 -1.92 1.77; O 128: -0.19 2.91 -1.73; O 123: -2.74 1.31 -1.86; In 22: 2.41 -0.45 -2.66; O 79: 0.12 3.48 1.01; In 16: -0.81 -1.13 3.41; In 18: -1.47 -3.40 0.33; O 101: 3.10 0.29 2.05; In 55: -3.42 -0.37 1.61; O 161: -2.16 0.44 3.32", "nuclei": [{"nucleus": "¹⁷O of atom 82", "is": "the most changed O within 4 Å", "neighbours_(and_how_many_O_each_metal_has)": "In at 2.00 Å (4 O), In at 2.03 Å (5 O), In at 2.19 Å (5 O)", "from_the_defect_Å": 3.04, "in_the_perfect_film": "In at 1.99 Å (5 O), In at 2.07 Å (5 O), In at 2.11 Å (5 O)", "moved_from_there_Å": 0.08, "in_the_perfect_film_in_r²SCAN": {"C_Q_MHz": 4.72, "η": 0.79}, "C_Q_MHz": {"r²SCAN": 5.84, "LAK": 5.43, "HSE06": 6.11}, "η": {"r²SCAN": 0.52, "LAK": 0.47, "HSE06": 0.54}}, {"nucleus": "¹¹⁵In of atom 48", "is": "the most changed metal within 4 Å", "neighbours": "O at 1.97, 2.00, 2.03 and 2.22 Å; nearest metal In at 3.00 Å", "from_the_defect_Å": 2.42, "in_the_perfect_film": "O at 2.04, 2.07, 2.07, 2.07 and 2.35 Å; nearest metal In at 3.17 Å", "moved_from_there_Å": 0.42, "in_the_perfect_film_in_r²SCAN": {"C_Q_MHz": 268, "η": 0.26}, "C_Q_MHz": {"r²SCAN": 498, "LAK": 488, "HSE06": 528}, "η": {"r²SCAN": 0.71, "LAK": 0.72, "HSE06": 0.71}}], "other_atoms_within_4_Å": {"columns": "the atom (and its neighbours), its distance from the defect in Å, C_Q in MHz in the perfect film in r²SCAN, the same here in r²SCAN, LAK and HSE06, and η here in r²SCAN", "rows": ["Zn 64 (3 O, was 4 O) 2.44 28.7 50.2 51.0 51.3 0.48", "Zn 66 (4 O) 2.68 10.1 -23.5 -23.9 -24.6 0.82", "O 76 (In2Zn) 2.72 4.78 4.89 4.38 5.22 0.54", "O 75 (In3Zn) 3.04 -1.62 -1.93 -1.88 -1.96 0.64", "O 129 (In3) 3.06 4.41 5.56 5.14 5.87 0.50", "O 95 (In3Zn) 3.11 -1.12 -1.98 -1.82 -2.06 0.57", "O 133 (In4) 3.32 -2.32 2.26 2.12 -2.38 0.99", "O 128 (InZn2) 3.39 3.48 3.05 2.79 3.13 0.14", "O 123 (InZn3) 3.56 -3.05 -2.69 -2.60 -2.75 0.35", "In 22 (5 O) 3.62 -136 -62 -61 -64 0.83", "O 79 (In2Zn, was In3Zn) 3.63 -2.30 4.71 4.17 5.02 0.59", "In 16 (5 O) 3.69 -216 179 178 189 0.65", "In 18 (5 O) 3.72 203 228 225 241 0.43", "O 101 (InZn2) 3.73 5.03 5.11 4.54 5.36 0.19", "In 55 (6 O) 3.80 -275 -306 -303 -323 0.36", "O 161 (In4) 3.98 -2.41 -2.24 -2.02 -2.38 0.28"]}, "run_times": ["r²SCAN ground state, with core levels and field gradients, in VASP, 2 runs (173 to 174 atoms): 627 to 808 s each on 16 vCPUs (AMD EPYC).", "LAK ground state, with core levels and field gradients, in VASP (173 atoms): 639 s on 16 vCPUs (Intel Xeon).", "HSE06 ground state, with core levels and field gradients, in VASP (173 atoms): 3,156 s on 16 vCPUs (AMD EPYC)."]}